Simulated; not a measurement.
{"formula": "ZnCr2O4", "space_group": "Fd-3m", "property": "the elastic constants, and the bulk, shear and Young's moduli", "method": {"name": "small strains, starting from the crystal as relaxed in vdW-DF-cx", "program": "VASP 6.6.1", "run_in": "vdW-DF-cx", "as_run": ["VASP strained the relaxed crystal, in vdW-DF-cx."], "in_general": "The cell is strained slightly along each independent direction, its atoms are relaxed, and the elastic constants are read from the stresses, in the ground state's own method and magnetic order. The moduli are Hill's means for a dense polycrystal at 0 K. They say how a perfect crystal gives at first, and nothing of when it yields or breaks. Our DFT code, VASP or ABINIT gives the forces and stresses, and our own scripts fit the constants to them. Outside our DFT code they also relax the atoms, and they correct VASP's stress for its cutoff."}, "notes": ["VASP strained the relaxed crystal, in vdW-DF-cx."], "structure": {"origin_choice": 2, "cell": {"a": 8.293}, "sites": [["Zn", "8a", 0.125, 0.125, 0.125], ["Cr", "16d", 0.5, 0.5, 0.5], ["O", "32e", 0.2611, 0.2611, 0.2611]], "relaxed_in": "vdW-DF-cx", "starting_structure": "a measured one from the Crystallography Open Database"}, "values": {"bulk_modulus_in_GPa": 191, "shear_modulus_in_GPa": 60, "Young's_modulus_in_GPa": 164}, "notes_on_the_results": {"notes": ["Elastic constants in GPa (atoms relaxed under strains of about 1%, averaged over magnetic domains): C₁₁ = 258, C₁₂ = 158, C₄₄ = 68.5.", "A polycrystal, by Hill's mean: bulk modulus 191 GPa, shear modulus 60.3 GPa, Young's modulus 164 GPa, Poisson's ratio 0.36."]}, "run_times": {"this_calculation": ["The learned potential PET-OMat, finite-difference Hessian to precondition DFT's relaxation, 5 runs (28 atoms): 12 to 16 s each on 4 vCPUs (AMD EPYC), summing to 68 s.", "VASP, vdW-DF-cx relaxation in a fixed cell for the elastic constants, 5 runs (28 atoms, 64 k-points, spin-polarised): from 6.3 min (2 steps) to 35 min (8 steps) on 32 vCPUs, summing to 91 min.", "Together these used 49 vCPU-hours."]}}